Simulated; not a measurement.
{"formula": "Eu2AlH7", "space_group": "C2/c", "property": "Mössbauer parameters", "of": {"nucleus": "151Eu"}, "method": {"name": "r²SCAN", "program": "dft", "known_error": "In our tests its isomer shifts missed 26 measured ones by 1.3 mm/s on average, of a range of 14."}, "notes": ["The parameters are for atoms at rest. Velocities are for the γ ray of 21.54 keV. The coupling is eQVzz, for the ground level's tabulated quadrupole moment Q of +903 mb (Stone, IAEA, INDC(NDS)-0833, 2021). A site's number counts its element's sites in the structure's order.", "The isomer shift is against EuF₃, from the density at the nucleus by a straight line that is fitted to the measured shifts of 26 sites. It spreads the shifts of Eu(II) about half as widely again as they are measured. For Eu(III) it has held only in oxides and a fluoride. Beside Cl and Br, r²SCAN left that ion partly divalent, and its shift 4 mm/s too low. We haven't compared this nucleus's calculated couplings with measured ones.", "Spin–orbit coupling is left out, which can move the gradients at and beside Eu. In our tests it moved some heavy elements' by next to nothing, and Bi's in Bi₂Se₃ by over half.", "The gradients are those of the magnetic state, whose order, uneven filling of the orbitals or slight distortion can give a site a gradient or an asymmetry that the structure's symmetry forbids.", "Where the asymmetry is near 1, the signs and Vzz's axis say little.", "The remaining notes are on the crystal's structure and ground state.", "r²SCAN can make the volume of a compound of divalent Eu 5% too small.", "r²SCAN puts europium's filled 4f states too high, so the real gap may be much wider than r²SCAN's.", "r²SCAN can choose the wrong magnetic order, or give one to a crystal that really has none."], "structure": {"cell": {"a": 13.266, "b": 9.534, "c": 7.785, "beta": 115.54}, "sites": [["Eu", "8f", 0.0937, 0.1733, 0.0193], ["Eu", "8f", 0.1366, 0.4292, 0.4779], ["Al", "8f", 0.1724, 0.1475, 0.6894], ["H", "8f", 0.0596, 0.4001, 0.1285], ["H", "8f", 0.072, 0.0395, 0.702], ["H", "8f", 0.0849, 0.1776, 0.4516], ["H", "8f", 0.0939, 0.2914, 0.7252], ["H", "8f", 0.2323, 0.2391, 0.3333], ["H", "8f", 0.2402, 0.0014, 0.6636], ["H", "8f", 0.2461, 0.3572, 0.0703]], "relaxed_in": "r²SCAN", "starting_structure": "a guess, made by putting other elements into another crystal's structure, and relaxing or resizing it with learned potentials"}, "values": {"sites": {"Eu1": {"isomer_shift_mm_per_s": -12.1, "quadrupole_coupling_mm_per_s": 6.62, "Vzz_1e21_V_per_m2": 5.27, "asymmetry": 0.95, "Vzz_axis": "towards a neighbouring H"}, "Eu2": {"isomer_shift_mm_per_s": -11.5, "quadrupole_coupling_mm_per_s": 9.82, "Vzz_1e21_V_per_m2": 7.82, "asymmetry": 0.36, "Vzz_axis": "at 16° to its shortest bond (to H)"}}, "mean_isomer_shift_mm_per_s": -11.8}, "ground_state": {"method": "r²SCAN", "program": "dft", "energy_above_hull_meV_per_atom": 0, "magnetic_order": "ferromagnetic"}, "notes_on_the_results": {"notes": ["No hyperfine field is given, since in our tests at Eu and Gd its contact part was 3 to 8 times the whole measured field."]}, "run_times": {"this_property": ["r²SCAN single point with electric field gradients (40 atoms, 96 k-points, spin-polarised): 63 s on 16 vCPUs (AMD EPYC)."]}}